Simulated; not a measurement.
{"material": "amorphous Nd₀.₉Sc₀.₁O₁.₅ on GaN", "family": "amorphous insulators on GaN and silicon carbide", "design": {"channel": "GaN", "host": "Nd", "guest": "Sc", "share": 0.1, "nitrogen": 0}, "what": "one periodic stack of amorphous Nd₀.₉Sc₀.₁O₁.₅ and GaN(0001), with two interfaces", "formula": "Ga120Nd36Sc4H18N120O69", "method": "Quenched from the melt with the learned potential PET-MAD, and partly relaxed in r²SCAN (our DFT code) with the channel's inner planes held. The barriers use this stack's line-up, HSE06 edges for the channel, and dielectric-dependent PBE0 edges for the vibrating glass. The channel is two mirrored halves, whose backs are capped with hydrogen and face each other across a gap.", "check_against_measurements": {"summary": "Barriers for holes were compared with 18 photoemission values from three groups, mostly of simple oxides on GaN. A change of insulator within one group's values was 0.63 eV off, against 1.03 eV for predicting no change, but among the metal oxides alone it was hardly better than predicting no change. Barriers for electrons failed the same check (1.6 eV off, no better than no change), and oxynitrides, the interface's own dipole and the other properties are unchecked.", "properties": {"barrier for holes": {"bar": "missed, with an error in a change of 0.63 eV, where 0.5 was allowed and predicting no change gives 1.03", "least_change_taken_as_resolved": "0.65 eV"}}, "failed": {"barrier for electrons": "an error in a change of 1.63 eV, against a bar of 0.50 and 1.60 for predicting no change"}}, "known_limit": "Against 12 measured cases on GaN and SiC, ten of this method's conduction edges were within about 0.8 eV, as often high as low. MgO's was about 3 eV too low, and that of an oxide of Al and Ti 1.5 eV too high. So a change in the barrier for electrons between insulators was no better than predicting none. Where our DFT code holds a lanthanide's 4f shell in the core, it uses pslibrary's PAW files with an added f projector. That projector was set by agreement with VASP, so a repeat in VASP isn't wholly independent.", "caveats": ["The learned potential treated Nd as La. DFT has Nd with its 4f shell in the core, so the edges leave out any 4f levels.", "By our own rule, a cell is partly crystallised if its cations' strongest Bragg peak is over half a perfect crystal's. Glassy ones have 0.15 to 0.4 of it, and some lie between.", "The hybrid's gaps of these glasses can miss those of real films by about 2 eV either way. Silica's is 9.9 eV against a measured 8.9 (Afanas'ev and Stesmans, 2000), and MgO's barriers on GaN are 2.3 eV for holes and 0.1 for electrons, against a measured 1.2 and 2.8 (Supardan and colleagues, 2019)."], "quench_ps": 13.8, "partly_crystallised": false, "strongest_bragg_peak_of_the_cations": 0.291, "barriers_ev": {"electrons": 1.526, "holes": 0.469}, "r2scan_gap_at_one_k_point_ev": 2.36, "largest_force_left_ev_angstrom": 0.198, "structure_from_learned_potential": {"lattice_angstrom": [[9.567, 5.524, 0.0], [-9.567, 5.524, 0.0], [0.0, 0.0, 48.874]], "sites_fractional": [["Ga", 0.9943, 0.4955, 0.5742], ["Ga", 0.1598, 0.8311, 0.5741], ["Ga", 0.9868, 0.9968, 0.5763], ["Ga", 0.1698, 0.3324, 0.5754], ["Ga", 0.3298, 0.6769, 0.5767], ["Ga", 0.327, 0.1573, 0.5752], ["Ga", 0.5114, 0.4952, 0.5739], ["Ga", 0.6595, 0.8271, 0.5753], ["Ga", 0.512, 0.0097, 0.5746], ["Ga", 0.6582, 0.35, 0.5703], ["Ga", 0.831, 0.6663, 0.5661], ["Ga", 0.8363, 0.1741, 0.5761], ["N", 0.1597, 0.6639, 0.5613], ["N", 0.334, 0.9942, 0.5618], ["N", 0.1601, 0.1599, 0.5622], ["N", 0.3418, 0.507, 0.5647], ["N", 0.4989, 0.836, 0.5618], ["N", 0.4832, 0.3231, 0.5585], ["N", 0.6646, 0.6666, 0.5595], ["N", 0.8231, 1.0, 0.562], ["N", 0.6718, 0.1829, 0.5617], ["N", 0.8333, 0.5019, 0.5585], ["N", 0.9962, 0.8365, 0.5606], ["N", 0.0046, 0.3348, 0.5615], ["Ga", 0.1662, 0.6663, 0.5213], ["Ga", 0.3342, 0.9997, 0.5215], ["Ga", 0.166, 0.1658, 0.5218], ["Ga", 0.3342, 0.5013, 0.5224], ["Ga", 0.4995, 0.8334, 0.5215], ["Ga", 0.4968, 0.3315, 0.5195], ["Ga", 0.6646, 0.6671, 0.5195], ["Ga", 0.8321, 0.0001, 0.5218], ["Ga", 0.6678, 0.1681, 0.5212], ["Ga", 0.8343, 0.499, 0.5189], ["Ga", 0.0018, 0.8362, 0.5201], ["Ga", 0.0006, 0.3329, 0.5214], ["N", 0.0, 0.5, 0.5078], ["N", 0.1667, 0.8333, 0.5078], ["N", 0.0, 0.0, 0.5078], ["N", 0.1667, 0.3333, 0.5078], ["N", 0.3333, 0.6667, 0.5078], ["N", 0.3333, 0.1667, 0.5078], ["N", 0.5, 0.5, 0.5078], ["N", 0.6667, 0.8333, 0.5078], ["N", 0.5, 0.0, 0.5078], ["N", 0.6667, 0.3333, 0.5078], ["N", 0.8333, 0.6667, 0.5078], ["N", 0.8333, 0.1667, 0.5078], ["Ga", 0.0, 0.5, 0.4678], ["Ga", 0.1667, 0.8333, 0.4678], ["Ga", 0.0, 0.0, 0.4678], ["Ga", 0.1667, 0.3333, 0.4678], ["Ga", 0.3333, 0.6667, 0.4678], ["Ga", 0.3333, 0.1667, 0.4678], ["Ga", 0.5, 0.5, 0.4678], ["Ga", 0.6667, 0.8333, 0.4678], ["Ga", 0.5, 0.0, 0.4678], ["Ga", 0.6667, 0.3333, 0.4678], ["Ga", 0.8333, 0.6667, 0.4678], ["Ga", 0.8333, 0.1667, 0.4678], ["N", 0.1667, 0.6667, 0.4547], ["N", 0.3333, 1.0, 0.4547], ["N", 0.1667, 0.1667, 0.4547], ["N", 0.3333, 0.5, 0.4547], ["N", 0.5, 0.8333, 0.4547], ["N", 0.5, 0.3333, 0.4547], ["N", 0.6667, 0.6667, 0.4547], ["N", 0.8333, 1.0, 0.4547], ["N", 0.6667, 0.1667, 0.4547], ["N", 0.8333, 0.5, 0.4547], ["N", 0.0, 0.8333, 0.4547], ["N", 1.0, 0.3333, 0.4547], ["Ga", 0.1667, 0.6667, 0.4147], ["Ga", 0.3333, 1.0, 0.4147], ["Ga", 0.1667, 0.1667, 0.4147], ["Ga", 0.3333, 0.5, 0.4147], ["Ga", 0.5, 0.8333, 0.4147], ["Ga", 0.5, 0.3333, 0.4147], ["Ga", 0.6667, 0.6667, 0.4147], ["Ga", 0.8333, 1.0, 0.4147], ["Ga", 0.6667, 0.1667, 0.4147], ["Ga", 0.8333, 0.5, 0.4147], ["Ga", 0.0, 0.8333, 0.4147], ["Ga", 1.0, 0.3333, 0.4147], ["N", 0.0, 0.5, 0.4016], ["N", 0.1667, 0.8333, 0.4016], ["N", 0.0, 0.0, 0.4016], ["N", 0.1667, 0.3333, 0.4016], ["N", 0.3333, 0.6667, 0.4016], ["N", 0.3333, 0.1667, 0.4016], ["N", 0.5, 0.5, 0.4016], ["N", 0.6667, 0.8333, 0.4016], ["N", 0.5, 0.0, 0.4016], ["N", 0.6667, 0.3333, 0.4016], ["N", 0.8333, 0.6667, 0.4016], ["N", 0.8333, 0.1667, 0.4016], ["Ga", 0.0, 0.5, 0.3615], ["Ga", 0.1667, 0.8333, 0.3615], ["Ga", 0.0, 0.0, 0.3615], ["Ga", 0.1667, 0.3333, 0.3615], ["Ga", 0.3333, 0.6667, 0.3615], ["Ga", 0.3333, 0.1667, 0.3615], ["Ga", 0.5, 0.5, 0.3615], ["Ga", 0.6667, 0.8333, 0.3615], ["Ga", 0.5, 0.0, 0.3615], ["Ga", 0.6667, 0.3333, 0.3615], ["Ga", 0.8333, 0.6667, 0.3615], ["Ga", 0.8333, 0.1667, 0.3615], ["N", 0.1667, 0.6667, 0.3484], ["N", 0.3333, 1.0, 0.3484], ["N", 0.1667, 0.1667, 0.3484], ["N", 0.3333, 0.5, 0.3484], ["N", 0.5, 0.8333, 0.3484], ["N", 0.5, 0.3333, 0.3484], ["N", 0.6667, 0.6667, 0.3484], ["N", 0.8333, 1.0, 0.3484], ["N", 0.6667, 0.1667, 0.3484], ["N", 0.8333, 0.5, 0.3484], ["N", 0.0, 0.8333, 0.3484], ["N", 1.0, 0.3333, 0.3484], ["H", 0.3333, 1.0, 0.3276], ["H", 0.1667, 0.1667, 0.3276], ["H", 0.3333, 0.5, 0.3276], ["H", 0.5, 0.8333, 0.3276], ["H", 0.6667, 0.6667, 0.3276], ["H", 0.6667, 0.1667, 0.3276], ["H", 0.8333, 0.5, 0.3276], ["H", 0.0, 0.8333, 0.3276], ["H", 1.0, 0.3333, 0.3276], ["Ga", 0.003, 0.4977, 0.999], ["Ga", 0.1707, 0.8311, 0.9992], ["Ga", 0.9995, 0.0003, 0.008], ["Ga", 0.1625, 0.3305, 0.9987], ["Ga", 0.3351, 0.6668, 0.0096], ["Ga", 0.3314, 0.1641, 0.9979], ["Ga", 0.4985, 0.502, 0.9972], ["Ga", 0.6663, 0.8308, 0.0015], ["Ga", 0.5, 0.0025, 0.9996], ["Ga", 0.6729, 0.3412, 0.9994], ["Ga", 0.833, 0.6698, 0.9979], ["Ga", 0.8292, 0.1662, 0.9991], ["N", 0.1661, 0.6645, 0.0142], ["N", 0.3325, 0.9999, 0.0127], ["N", 0.1682, 0.1678, 0.0131], ["N", 0.3307, 0.496, 0.0131], ["N", 0.5013, 0.8365, 0.0143], ["N", 0.4985, 0.3343, 0.0111], ["N", 0.6653, 0.6632, 0.013], ["N", 0.832, 0.0004, 0.0139], ["N", 0.6659, 0.1699, 0.013], ["N", 0.8405, 0.5073, 0.0124], ["N", 0.0024, 0.8332, 0.0125], ["N", 0.9977, 0.33, 0.0128], ["Ga", 0.1639, 0.666, 0.0543], ["Ga", 0.3335, 0.0005, 0.0527], ["Ga", 0.1694, 0.1688, 0.0538], ["Ga", 0.3336, 0.4968, 0.0539], ["Ga", 0.5023, 0.8365, 0.0546], ["Ga", 0.5002, 0.3335, 0.0519], ["Ga", 0.6665, 0.665, 0.0528], ["Ga", 0.8318, 0.0008, 0.0542], ["Ga", 0.6668, 0.1678, 0.0528], ["Ga", 0.8341, 0.5008, 0.0526], ["Ga", 0.9998, 0.8307, 0.0536], ["Ga", 0.9995, 0.3329, 0.0527], ["N", 0.0, 0.5, 0.0662], ["N", 0.1667, 0.8333, 0.0662], ["N", 0.0, 0.0, 0.0662], ["N", 0.1667, 0.3333, 0.0662], ["N", 0.3333, 0.6667, 0.0662], ["N", 0.3333, 0.1667, 0.0662], ["N", 0.5, 0.5, 0.0662], ["N", 0.6667, 0.8333, 0.0662], ["N", 0.5, 0.0, 0.0662], ["N", 0.6667, 0.3333, 0.0662], ["N", 0.8333, 0.6667, 0.0662], ["N", 0.8333, 0.1667, 0.0662], ["Ga", 0.0, 0.5, 0.1063], ["Ga", 0.1667, 0.8333, 0.1063], ["Ga", 0.0, 0.0, 0.1063], ["Ga", 0.1667, 0.3333, 0.1063], ["Ga", 0.3333, 0.6667, 0.1063], ["Ga", 0.3333, 0.1667, 0.1063], ["Ga", 0.5, 0.5, 0.1063], ["Ga", 0.6667, 0.8333, 0.1063], ["Ga", 0.5, 0.0, 0.1063], ["Ga", 0.6667, 0.3333, 0.1063], ["Ga", 0.8333, 0.6667, 0.1063], ["Ga", 0.8333, 0.1667, 0.1063], ["N", 0.1667, 0.6667, 0.1194], ["N", 0.3333, 1.0, 0.1194], ["N", 0.1667, 0.1667, 0.1194], ["N", 0.3333, 0.5, 0.1194], ["N", 0.5, 0.8333, 0.1194], ["N", 0.5, 0.3333, 0.1194], ["N", 0.6667, 0.6667, 0.1194], ["N", 0.8333, 1.0, 0.1194], ["N", 0.6667, 0.1667, 0.1194], ["N", 0.8333, 0.5, 0.1194], ["N", 0.0, 0.8333, 0.1194], ["N", 1.0, 0.3333, 0.1194], ["Ga", 0.1667, 0.6667, 0.1594], ["Ga", 0.3333, 1.0, 0.1594], ["Ga", 0.1667, 0.1667, 0.1594], ["Ga", 0.3333, 0.5, 0.1594], ["Ga", 0.5, 0.8333, 0.1594], ["Ga", 0.5, 0.3333, 0.1594], ["Ga", 0.6667, 0.6667, 0.1594], ["Ga", 0.8333, 1.0, 0.1594], ["Ga", 0.6667, 0.1667, 0.1594], ["Ga", 0.8333, 0.5, 0.1594], ["Ga", 0.0, 0.8333, 0.1594], ["Ga", 1.0, 0.3333, 0.1594], ["N", 0.0, 0.5, 0.1725], ["N", 0.1667, 0.8333, 0.1725], ["N", 0.0, 0.0, 0.1725], ["N", 0.1667, 0.3333, 0.1725], ["N", 0.3333, 0.6667, 0.1725], ["N", 0.3333, 0.1667, 0.1725], ["N", 0.5, 0.5, 0.1725], ["N", 0.6667, 0.8333, 0.1725], ["N", 0.5, 0.0, 0.1725], ["N", 0.6667, 0.3333, 0.1725], ["N", 0.8333, 0.6667, 0.1725], ["N", 0.8333, 0.1667, 0.1725], ["Ga", 0.0, 0.5, 0.2126], ["Ga", 0.1667, 0.8333, 0.2126], ["Ga", 0.0, 0.0, 0.2126], ["Ga", 0.1667, 0.3333, 0.2126], ["Ga", 0.3333, 0.6667, 0.2126], ["Ga", 0.3333, 0.1667, 0.2126], ["Ga", 0.5, 0.5, 0.2126], ["Ga", 0.6667, 0.8333, 0.2126], ["Ga", 0.5, 0.0, 0.2126], ["Ga", 0.6667, 0.3333, 0.2126], ["Ga", 0.8333, 0.6667, 0.2126], ["Ga", 0.8333, 0.1667, 0.2126], ["N", 0.1667, 0.6667, 0.2257], ["N", 0.3333, 1.0, 0.2257], ["N", 0.1667, 0.1667, 0.2257], ["N", 0.3333, 0.5, 0.2257], ["N", 0.5, 0.8333, 0.2257], ["N", 0.5, 0.3333, 0.2257], ["N", 0.6667, 0.6667, 0.2257], ["N", 0.8333, 1.0, 0.2257], ["N", 0.6667, 0.1667, 0.2257], ["N", 0.8333, 0.5, 0.2257], ["N", 0.0, 0.8333, 0.2257], ["N", 1.0, 0.3333, 0.2257], ["H", 0.3333, 1.0, 0.2465], ["H", 0.1667, 0.1667, 0.2465], ["H", 0.3333, 0.5, 0.2465], ["H", 0.5, 0.8333, 0.2465], ["H", 0.6667, 0.6667, 0.2465], ["H", 0.6667, 0.1667, 0.2465], ["H", 0.8333, 0.5, 0.2465], ["H", 0.0, 0.8333, 0.2465], ["H", 1.0, 0.3333, 0.2465], ["O", 0.6244, 0.0924, 0.909], ["Nd", 0.047, 0.6485, 0.6419], ["Nd", 0.0802, 0.7103, 0.8624], ["Nd", 0.8861, 0.5367, 0.9348], ["Nd", 0.2014, 0.368, 0.752], ["Nd", 0.7736, 0.2407, 0.8707], ["O", 0.0682, 0.9945, 0.8458], ["Nd", 0.5125, 0.046, 0.6944], ["O", 0.0328, 0.4992, 0.9616], ["O", 0.0003, 0.3729, 0.7806], ["O", 0.6655, 0.7327, 0.8651], ["Nd", 0.3051, 0.5226, 0.6397], ["Nd", 0.5301, 0.1917, 0.9364], ["O", 0.2834, 0.9514, 0.8498], ["O", 0.4175, 0.5163, 0.8373], ["O", 0.5556, 0.0379, 0.6121], ["O", 0.7513, 0.4649, 0.7644], ["O", 0.2885, 0.6833, 0.8573], ["O", 0.9523, 0.9829, 0.6133], ["O", 0.6571, 0.8294, 0.9649], ["Nd", 0.9965, 0.3014, 0.6834], ["O", 0.6985, 0.3709, 0.9622], ["O", 0.9424, 0.0719, 0.6705], ["O", 0.1414, 0.5362, 0.6669], ["O", 0.3618, 0.1677, 0.7957], ["O", 0.743, 0.1941, 0.6693], ["O", 0.1873, 0.3269, 0.6127], ["O", 0.567, 0.4498, 0.9087], ["O", 0.9785, 0.9772, 0.784], ["O", 0.3349, 0.1394, 0.6125], ["Nd", 0.9181, 0.961, 0.7132], ["O", 0.3029, 0.7019, 0.6136], ["O", 0.6396, 0.7739, 0.6119], ["Nd", 0.88, 0.9343, 0.8759], ["O", 0.9423, 0.761, 0.898], ["O", 0.4903, 0.5348, 0.6649], ["Nd", 0.5741, 0.9436, 0.7639], ["O", 0.6872, 0.8594, 0.7982], ["O", 0.3852, 0.2667, 0.853], ["O", 0.9679, 0.203, 0.7272], ["O", 0.1284, 0.1218, 0.9032], ["O", 0.9908, 0.4744, 0.8492], ["O", 0.4266, 0.1874, 0.674], ["Nd", 0.692, 0.6371, 0.641], ["Nd", 0.5904, 0.4916, 0.8624], ["Nd", 0.4965, 0.3099, 0.7539], ["O", 0.4774, 0.518, 0.9601], ["O", 0.8137, 0.9745, 0.9178], ["Nd", 0.7449, 0.9889, 0.6398], ["O", 0.9733, 0.7063, 0.8148], ["O", 0.6327, 0.4638, 0.6017], ["O", 0.8391, 0.6932, 0.9603], ["O", 0.4872, 0.7848, 0.9207], ["O", 0.814, 0.1451, 0.962], ["O", 0.2963, 0.2527, 0.7271], ["Nd", 0.5113, 0.7664, 0.8317], ["O", 0.4258, 0.8436, 0.7246], ["O", 0.7678, 0.757, 0.6842], ["Nd", 0.4203, 0.9024, 0.8869], ["O", 0.928, 0.7761, 0.7349], ["Nd", 0.7221, 0.3028, 0.6317], ["Nd", 0.6585, 0.6908, 0.931], ["O", 0.553, 0.8744, 0.6718], ["Nd", 0.8327, 0.3028, 0.7471], ["Nd", 0.1956, 0.6785, 0.7097], ["Nd", 0.5116, 0.1103, 0.8208], ["Nd", 0.8762, 0.4656, 0.807], ["Nd", 0.7963, 0.7587, 0.7748], ["O", 0.5662, 0.4696, 0.7155], ["O", 0.7199, 0.1626, 0.792], ["Nd", 0.147, 0.129, 0.6381], ["O", 0.1817, 0.7389, 0.9083], ["O", 0.7056, 0.8468, 0.7384], ["Nd", 0.9176, 0.1319, 0.8078], ["O", 0.1607, 0.3156, 0.9615], ["O", 0.8126, 0.527, 0.6586], ["Sc", 0.6519, 0.9732, 0.9399], ["O", 0.4064, 0.4311, 0.7773], ["O", 0.4287, 0.8931, 0.7989], ["O", 0.9585, 0.4812, 0.7144], ["O", 0.8889, 0.3665, 0.9083], ["Nd", 0.1278, 0.9187, 0.93], ["O", 0.5077, 0.0049, 0.9622], ["O", 0.2156, 0.4461, 0.9084], ["Nd", 0.3481, 0.948, 0.6331], ["Nd", 0.2608, 0.6424, 0.9386], ["Sc", 0.2441, 0.0949, 0.8706], ["Nd", 0.1818, 0.4408, 0.8583], ["Nd", 0.5365, 0.706, 0.7039], ["O", 0.9379, 0.4779, 0.6101], ["Nd", 0.3274, 0.3357, 0.9288], ["O", 0.2225, 0.8319, 0.6739], ["O", 0.3161, 0.1501, 0.9601], ["O", 0.5868, 0.0013, 0.8522], ["Sc", 0.3444, 0.3346, 0.8141], ["O", 0.1534, 0.289, 0.8163], ["O", 0.2168, 0.3136, 0.6699], ["Nd", 0.802, 0.5762, 0.7087], ["O", 0.6857, 0.3545, 0.8391], ["O", 0.5916, 0.151, 0.7364], ["O", 0.9132, 0.16, 0.8558], ["O", 0.8383, 0.1915, 0.6136], ["Nd", 0.9801, 0.2339, 0.9288], ["O", 0.3373, 0.0539, 0.9043], ["O", 0.133, 0.8349, 0.6114], ["Nd", 0.1451, 0.9466, 0.8064], ["O", 0.2898, 0.5395, 0.7201], ["O", 0.1744, 0.8022, 0.9627], ["Sc", 0.3912, 0.3344, 0.6901]]}, "structure_after_r2scan": {"lattice_angstrom": [[9.567, 5.524, 0.0], [-9.567, 5.524, 0.0], [0.0, 0.0, 48.874]], "sites_fractional": [["Ga", 0.9975, 0.4962, 0.5739], ["Ga", 0.1624, 0.8332, 0.576], ["Ga", 0.9848, 0.9906, 0.5761], ["Ga", 0.1676, 0.3312, 0.5754], ["Ga", 0.328, 0.6701, 0.577], ["Ga", 0.3294, 0.1604, 0.5753], ["Ga", 0.5077, 0.5003, 0.5708], ["Ga", 0.6621, 0.8259, 0.5769], ["Ga", 0.5092, 0.0053, 0.5763], ["Ga", 0.6667, 0.3486, 0.5709], ["Ga", 0.8178, 0.6469, 0.5729], ["Ga", 0.8357, 0.1723, 0.5759], ["N", 0.163, 0.6669, 0.5617], ["N", 0.335, 0.9968, 0.5623], ["N", 0.1602, 0.1586, 0.5624], ["N", 0.3372, 0.5029, 0.563], ["N", 0.499, 0.833, 0.5629], ["N", 0.4915, 0.3278, 0.56], ["N", 0.6658, 0.6681, 0.5594], ["N", 0.8235, 0.9985, 0.5621], ["N", 0.6691, 0.177, 0.5621], ["N", 0.8373, 0.4985, 0.5578], ["N", 0.9895, 0.8247, 0.563], ["N", 0.0043, 0.3332, 0.5612], ["Ga", 0.1663, 0.6671, 0.5218], ["Ga", 0.3339, 0.9992, 0.522], ["Ga", 0.1653, 0.1652, 0.5221], ["Ga", 0.3331, 0.5009, 0.5217], ["Ga", 0.4999, 0.8331, 0.5224], ["Ga", 0.498, 0.3315, 0.52], ["Ga", 0.6676, 0.6686, 0.52], ["Ga", 0.8317, 0.9997, 0.522], ["Ga", 0.6672, 0.1674, 0.5215], ["Ga", 0.8349, 0.5006, 0.5192], ["Ga", 0.9989, 0.8323, 0.5221], ["Ga", 0.0004, 0.3331, 0.5214], ["N", 0.0, 0.5, 0.5078], ["N", 0.1667, 0.8333, 0.5078], ["N", 0.0, 0.0, 0.5078], ["N", 0.1667, 0.3333, 0.5078], ["N", 0.3333, 0.6667, 0.5078], ["N", 0.3333, 0.1667, 0.5078], ["N", 0.5, 0.5, 0.5078], ["N", 0.6667, 0.8333, 0.5078], ["N", 0.5, 0.0, 0.5078], ["N", 0.6667, 0.3333, 0.5078], ["N", 0.8333, 0.6667, 0.5078], ["N", 0.8333, 0.1667, 0.5078], ["Ga", 0.0, 0.5, 0.4678], ["Ga", 0.1667, 0.8333, 0.4678], ["Ga", 0.0, 0.0, 0.4678], ["Ga", 0.1667, 0.3333, 0.4678], ["Ga", 0.3333, 0.6667, 0.4678], ["Ga", 0.3333, 0.1667, 0.4678], ["Ga", 0.5, 0.5, 0.4678], ["Ga", 0.6667, 0.8333, 0.4678], ["Ga", 0.5, 0.0, 0.4678], ["Ga", 0.6667, 0.3333, 0.4678], ["Ga", 0.8333, 0.6667, 0.4678], ["Ga", 0.8333, 0.1667, 0.4678], ["N", 0.1667, 0.6667, 0.4547], ["N", 0.3333, 1.0, 0.4547], ["N", 0.1667, 0.1667, 0.4547], ["N", 0.3333, 0.5, 0.4547], ["N", 0.5, 0.8333, 0.4547], ["N", 0.5, 0.3333, 0.4547], ["N", 0.6667, 0.6667, 0.4547], ["N", 0.8333, 1.0, 0.4547], ["N", 0.6667, 0.1667, 0.4547], ["N", 0.8333, 0.5, 0.4547], ["N", 0.0, 0.8333, 0.4547], ["N", 1.0, 0.3333, 0.4547], ["Ga", 0.1667, 0.6667, 0.4147], ["Ga", 0.3333, 1.0, 0.4147], ["Ga", 0.1667, 0.1667, 0.4147], ["Ga", 0.3333, 0.5, 0.4147], ["Ga", 0.5, 0.8333, 0.4147], ["Ga", 0.5, 0.3333, 0.4147], ["Ga", 0.6667, 0.6667, 0.4147], ["Ga", 0.8333, 1.0, 0.4147], ["Ga", 0.6667, 0.1667, 0.4147], ["Ga", 0.8333, 0.5, 0.4147], ["Ga", 0.0, 0.8333, 0.4147], ["Ga", 1.0, 0.3333, 0.4147], ["N", 0.0, 0.5, 0.4016], ["N", 0.1667, 0.8333, 0.4016], ["N", 0.0, 0.0, 0.4016], ["N", 0.1667, 0.3333, 0.4016], ["N", 0.3333, 0.6667, 0.4016], ["N", 0.3333, 0.1667, 0.4016], ["N", 0.5, 0.5, 0.4016], ["N", 0.6667, 0.8333, 0.4016], ["N", 0.5, 0.0, 0.4016], ["N", 0.6667, 0.3333, 0.4016], ["N", 0.8333, 0.6667, 0.4016], ["N", 0.8333, 0.1667, 0.4016], ["Ga", 0.0, 0.5, 0.3615], ["Ga", 0.1667, 0.8333, 0.3615], ["Ga", 0.0, 0.0, 0.3615], ["Ga", 0.1667, 0.3333, 0.3615], ["Ga", 0.3333, 0.6667, 0.3615], ["Ga", 0.3333, 0.1667, 0.3615], ["Ga", 0.5, 0.5, 0.3615], ["Ga", 0.6667, 0.8333, 0.3615], ["Ga", 0.5, 0.0, 0.3615], ["Ga", 0.6667, 0.3333, 0.3615], ["Ga", 0.8333, 0.6667, 0.3615], ["Ga", 0.8333, 0.1667, 0.3615], ["N", 0.1667, 0.6667, 0.3484], ["N", 0.3333, 1.0, 0.3484], ["N", 0.1667, 0.1667, 0.3484], ["N", 0.3333, 0.5, 0.3484], ["N", 0.5, 0.8333, 0.3484], ["N", 0.5, 0.3333, 0.3484], ["N", 0.6667, 0.6667, 0.3484], ["N", 0.8333, 1.0, 0.3484], ["N", 0.6667, 0.1667, 0.3484], ["N", 0.8333, 0.5, 0.3484], ["N", 0.0, 0.8333, 0.3484], ["N", 1.0, 0.3333, 0.3484], ["H", 0.3333, 1.0, 0.3276], ["H", 0.1667, 0.1667, 0.3276], ["H", 0.3333, 0.5, 0.3276], ["H", 0.5, 0.8333, 0.3276], ["H", 0.6667, 0.6667, 0.3276], ["H", 0.6667, 0.1667, 0.3276], ["H", 0.8333, 0.5, 0.3276], ["H", 0.0, 0.8333, 0.3276], ["H", 1.0, 0.3333, 0.3276], ["Ga", 0.011, 0.5002, 0.9981], ["Ga", 0.1637, 0.8298, 0.9994], ["Ga", 0.0004, 0.002, 0.0068], ["Ga", 0.1634, 0.3292, 0.9972], ["Ga", 0.3357, 0.6682, 0.0083], ["Ga", 0.3382, 0.1662, 0.9966], ["Ga", 0.4967, 0.5044, 0.9956], ["Ga", 0.6694, 0.832, 0.0003], ["Ga", 0.5022, 0.0045, 0.9976], ["Ga", 0.6797, 0.3456, 0.9985], ["Ga", 0.8306, 0.6681, 0.9972], ["Ga", 0.8305, 0.1684, 0.9992], ["N", 0.1687, 0.6678, 0.0143], ["N", 0.3326, 0.9985, 0.0118], ["N", 0.1721, 0.1678, 0.0123], ["N", 0.3298, 0.4963, 0.0125], ["N", 0.5035, 0.8377, 0.013], ["N", 0.503, 0.3385, 0.0102], ["N", 0.6633, 0.6626, 0.0126], ["N", 0.8333, 0.0022, 0.0138], ["N", 0.6661, 0.171, 0.0128], ["N", 0.847, 0.5104, 0.0123], ["N", 0.9972, 0.8329, 0.013], ["N", 0.001, 0.331, 0.0126], ["Ga", 0.1644, 0.6663, 0.054], ["Ga", 0.3337, 0.0003, 0.052], ["Ga", 0.1698, 0.1688, 0.053], ["Ga", 0.3333, 0.4969, 0.0532], ["Ga", 0.5025, 0.8368, 0.0536], ["Ga", 0.5011, 0.3345, 0.0512], ["Ga", 0.6661, 0.6648, 0.0523], ["Ga", 0.8321, 0.0008, 0.0538], ["Ga", 0.6665, 0.1679, 0.0524], ["Ga", 0.8354, 0.5016, 0.0521], ["Ga", 0.9988, 0.8309, 0.0533], ["Ga", 0.0001, 0.3332, 0.0523], ["N", 0.0, 0.5, 0.0662], ["N", 0.1667, 0.8333, 0.0662], ["N", 0.0, 0.0, 0.0662], ["N", 0.1667, 0.3333, 0.0662], ["N", 0.3333, 0.6667, 0.0662], ["N", 0.3333, 0.1667, 0.0662], ["N", 0.5, 0.5, 0.0662], ["N", 0.6667, 0.8333, 0.0662], ["N", 0.5, 0.0, 0.0662], ["N", 0.6667, 0.3333, 0.0662], ["N", 0.8333, 0.6667, 0.0662], ["N", 0.8333, 0.1667, 0.0662], ["Ga", 0.0, 0.5, 0.1063], ["Ga", 0.1667, 0.8333, 0.1063], ["Ga", 0.0, 0.0, 0.1063], ["Ga", 0.1667, 0.3333, 0.1063], ["Ga", 0.3333, 0.6667, 0.1063], ["Ga", 0.3333, 0.1667, 0.1063], ["Ga", 0.5, 0.5, 0.1063], ["Ga", 0.6667, 0.8333, 0.1063], ["Ga", 0.5, 0.0, 0.1063], ["Ga", 0.6667, 0.3333, 0.1063], ["Ga", 0.8333, 0.6667, 0.1063], ["Ga", 0.8333, 0.1667, 0.1063], ["N", 0.1667, 0.6667, 0.1194], ["N", 0.3333, 1.0, 0.1194], ["N", 0.1667, 0.1667, 0.1194], ["N", 0.3333, 0.5, 0.1194], ["N", 0.5, 0.8333, 0.1194], ["N", 0.5, 0.3333, 0.1194], ["N", 0.6667, 0.6667, 0.1194], ["N", 0.8333, 1.0, 0.1194], ["N", 0.6667, 0.1667, 0.1194], ["N", 0.8333, 0.5, 0.1194], ["N", 0.0, 0.8333, 0.1194], ["N", 1.0, 0.3333, 0.1194], ["Ga", 0.1667, 0.6667, 0.1594], ["Ga", 0.3333, 1.0, 0.1594], ["Ga", 0.1667, 0.1667, 0.1594], ["Ga", 0.3333, 0.5, 0.1594], ["Ga", 0.5, 0.8333, 0.1594], ["Ga", 0.5, 0.3333, 0.1594], ["Ga", 0.6667, 0.6667, 0.1594], ["Ga", 0.8333, 1.0, 0.1594], ["Ga", 0.6667, 0.1667, 0.1594], ["Ga", 0.8333, 0.5, 0.1594], ["Ga", 0.0, 0.8333, 0.1594], ["Ga", 1.0, 0.3333, 0.1594], ["N", 0.0, 0.5, 0.1725], ["N", 0.1667, 0.8333, 0.1725], ["N", 0.0, 0.0, 0.1725], ["N", 0.1667, 0.3333, 0.1725], ["N", 0.3333, 0.6667, 0.1725], ["N", 0.3333, 0.1667, 0.1725], ["N", 0.5, 0.5, 0.1725], ["N", 0.6667, 0.8333, 0.1725], ["N", 0.5, 0.0, 0.1725], ["N", 0.6667, 0.3333, 0.1725], ["N", 0.8333, 0.6667, 0.1725], ["N", 0.8333, 0.1667, 0.1725], ["Ga", 0.0, 0.5, 0.2126], ["Ga", 0.1667, 0.8333, 0.2126], ["Ga", 0.0, 0.0, 0.2126], ["Ga", 0.1667, 0.3333, 0.2126], ["Ga", 0.3333, 0.6667, 0.2126], ["Ga", 0.3333, 0.1667, 0.2126], ["Ga", 0.5, 0.5, 0.2126], ["Ga", 0.6667, 0.8333, 0.2126], ["Ga", 0.5, 0.0, 0.2126], ["Ga", 0.6667, 0.3333, 0.2126], ["Ga", 0.8333, 0.6667, 0.2126], ["Ga", 0.8333, 0.1667, 0.2126], ["N", 0.1667, 0.6667, 0.2257], ["N", 0.3333, 1.0, 0.2257], ["N", 0.1667, 0.1667, 0.2257], ["N", 0.3333, 0.5, 0.2257], ["N", 0.5, 0.8333, 0.2257], ["N", 0.5, 0.3333, 0.2257], ["N", 0.6667, 0.6667, 0.2257], ["N", 0.8333, 1.0, 0.2257], ["N", 0.6667, 0.1667, 0.2257], ["N", 0.8333, 0.5, 0.2257], ["N", 0.0, 0.8333, 0.2257], ["N", 1.0, 0.3333, 0.2257], ["H", 0.3333, 1.0, 0.2465], ["H", 0.1667, 0.1667, 0.2465], ["H", 0.3333, 0.5, 0.2465], ["H", 0.5, 0.8333, 0.2465], ["H", 0.6667, 0.6667, 0.2465], ["H", 0.6667, 0.1667, 0.2465], ["H", 0.8333, 0.5, 0.2465], ["H", 0.0, 0.8333, 0.2465], ["H", 1.0, 0.3333, 0.2465], ["O", 0.6552, 0.1032, 0.9082], ["Nd", 0.0992, 0.6521, 0.6399], ["Nd", 0.1224, 0.7131, 0.8637], ["Nd", 0.9284, 0.5725, 0.9374], ["Nd", 0.2415, 0.3555, 0.749], ["Nd", 0.8048, 0.2511, 0.8707], ["O", 0.0889, 0.0059, 0.8466], ["Nd", 0.5521, 0.0354, 0.6964], ["O", 0.0653, 0.506, 0.9617], ["O", 0.0049, 0.3658, 0.7863], ["O", 0.698, 0.7204, 0.8762], ["Nd", 0.332, 0.5142, 0.6417], ["Nd", 0.5737, 0.2148, 0.9341], ["O", 0.3043, 0.9496, 0.8501], ["O", 0.4618, 0.5284, 0.8356], ["O", 0.551, 0.0315, 0.6137], ["O", 0.7784, 0.4505, 0.7659], ["O", 0.3199, 0.6851, 0.8589], ["O", 0.9519, 0.982, 0.6131], ["O", 0.6751, 0.8343, 0.9639], ["Nd", 0.0258, 0.3006, 0.686], ["O", 0.7279, 0.3815, 0.9624], ["O", 0.9643, 0.0729, 0.67], ["O", 0.1723, 0.5309, 0.6681], ["O", 0.3957, 0.1655, 0.7977], ["O", 0.7811, 0.2007, 0.6708], ["O", 0.1903, 0.3341, 0.6127], ["O", 0.5622, 0.4316, 0.9108], ["O", 0.0109, 0.9907, 0.785], ["O", 0.3404, 0.1607, 0.6128], ["Nd", 0.9352, 0.9527, 0.7127], ["O", 0.2929, 0.6615, 0.6138], ["O", 0.6565, 0.7787, 0.6137], ["Nd", 0.9162, 0.9343, 0.8809], ["O", 0.992, 0.7795, 0.9], ["O", 0.5253, 0.5336, 0.6649], ["Nd", 0.6062, 0.9299, 0.765], ["O", 0.7055, 0.8375, 0.7988], ["O", 0.389, 0.2825, 0.8557], ["O", 0.0038, 0.2043, 0.7285], ["O", 0.1517, 0.1087, 0.904], ["O", 0.022, 0.4837, 0.8496], ["O", 0.4731, 0.1817, 0.6717], ["Nd", 0.7288, 0.6516, 0.6429], ["Nd", 0.6043, 0.4822, 0.8648], ["Nd", 0.5346, 0.3063, 0.7532], ["O", 0.4611, 0.5229, 0.9586], ["O", 0.8455, 0.0098, 0.9173], ["Nd", 0.7676, 0.9974, 0.6403], ["O", 0.0003, 0.7165, 0.8122], ["O", 0.6845, 0.5023, 0.6006], ["O", 0.814, 0.6715, 0.9599], ["O", 0.5083, 0.7854, 0.9197], ["O", 0.8199, 0.1521, 0.9624], ["O", 0.3367, 0.2468, 0.7253], ["Nd", 0.5409, 0.7694, 0.8328], ["O", 0.4568, 0.8334, 0.7251], ["O", 0.7987, 0.7546, 0.6855], ["Nd", 0.4544, 0.9162, 0.8872], ["O", 0.961, 0.7804, 0.7343], ["Nd", 0.7583, 0.3207, 0.6358], ["Nd", 0.6512, 0.6761, 0.9297], ["O", 0.6078, 0.88, 0.6757], ["Nd", 0.8648, 0.3008, 0.7494], ["Nd", 0.2299, 0.6702, 0.7085], ["Nd", 0.5458, 0.0971, 0.8188], ["Nd", 0.9007, 0.4754, 0.8087], ["Nd", 0.8429, 0.7708, 0.7758], ["O", 0.6064, 0.4548, 0.7143], ["O", 0.7403, 0.1386, 0.7916], ["Nd", 0.1456, 0.1393, 0.6359], ["O", 0.2229, 0.7534, 0.9089], ["O", 0.7351, 0.8427, 0.7391], ["Nd", 0.9547, 0.1442, 0.8094], ["O", 0.1603, 0.3009, 0.9604], ["O", 0.8584, 0.5442, 0.6594], ["Sc", 0.6719, 0.9781, 0.9396], ["O", 0.4389, 0.4215, 0.7751], ["O", 0.4609, 0.8785, 0.8008], ["O", 0.9925, 0.4796, 0.7161], ["O", 0.8921, 0.386, 0.9095], ["Nd", 0.1835, 0.934, 0.9284], ["O", 0.5167, 0.0109, 0.9603], ["O", 0.2214, 0.431, 0.9054], ["Nd", 0.3691, 0.9984, 0.6378], ["Nd", 0.2848, 0.6197, 0.9329], ["Sc", 0.2674, 0.0976, 0.8703], ["Nd", 0.204, 0.4344, 0.8553], ["Nd", 0.57, 0.7022, 0.7054], ["O", 0.9511, 0.4844, 0.6101], ["Nd", 0.326, 0.3144, 0.9279], ["O", 0.268, 0.8315, 0.6735], ["O", 0.3438, 0.1582, 0.9588], ["O", 0.6202, 0.0045, 0.8529], ["Sc", 0.3813, 0.3419, 0.813], ["O", 0.191, 0.3019, 0.8135], ["O", 0.2481, 0.3082, 0.67], ["Nd", 0.8424, 0.5791, 0.7085], ["O", 0.7069, 0.3504, 0.8407], ["O", 0.6279, 0.1413, 0.7377], ["O", 0.9619, 0.1923, 0.8566], ["O", 0.84, 0.1917, 0.6131], ["Nd", 0.9822, 0.2496, 0.9291], ["O", 0.3826, 0.0744, 0.9028], ["O", 0.1627, 0.8494, 0.6138], ["Nd", 0.171, 0.9576, 0.8087], ["O", 0.325, 0.5312, 0.7189], ["O", 0.1244, 0.7854, 0.9638], ["Sc", 0.4307, 0.33, 0.6888]]}, "definitions": "The barrier for holes is the channel's valence edge less the insulator's, and that for electrons is the insulator's conduction edge less the channel's. By our own rule, the glass's valence edge passes over one filled level for every 20 anions, which in oxides usually puts it 0.2 to 0.7 eV under the highest, and with nitrogen can put it further. Its conduction edge passes over up to as many empty levels that are spread over fewer than ten atoms.", "run_times": ["r²SCAN and HSE06 on the channel's crystal in our DFT code (4 atoms): 11 s on 16 vCPUs (Intel Xeon).", "melt, quench and vibrations of the glass with PET-MAD, 6 runs (95 atoms): 1,651 to 2,562 s each on 4 vCPUs (AMD EPYC).", "r²SCAN relaxation of the glass in our DFT code, 6 runs (95 atoms): 391 to 532 s each on 16 vCPUs (AMD EPYC, Intel Xeon).", "levels of the glass in our DFT code, once with HSE06 and twice with dielectric-dependent PBE0, 6 runs (95 atoms): 216 to 703 s each on 16 vCPUs (AMD EPYC, Intel Xeon).", "melt and quench of the insulator on the channel with PET-MAD, 10 runs (277 atoms): 896 to 1,455 s each on 16 vCPUs (AMD EPYC, Intel Xeon).", "r²SCAN relaxation of the stack in our DFT code, 10 runs (367 atoms): 586 to 1,243 s each on 16 vCPUs (AMD EPYC, Intel Xeon)."]}